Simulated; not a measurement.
{"formula": "In2ZrF6", "space_group": "P-3m1", "property": "refractive index and optical absorption", "method": {"name": "r²SCAN+rVV10 by independent particles, moved to HSE06's gap, without excitons, local fields, phonons or spin–orbit coupling", "program": "dft", "known_error": "In our tests on 54 crystals with direct gaps over 1.2 eV, it missed the refractive index measured below the gap by 3% on average, while Abbe numbers were about a quarter too high, and absorption near the edge was often only half the measured."}, "notes": ["Local fields would lower the index and the absorption most for light polarised perpendicular to its layers. In our tests on four layered semiconductors, that index less the one within the layers was 0.2 to 0.6 too high, so a large birefringence may be half the real one, and a small one many times too small or of the wrong sign.", "The onsets share the error of HSE06's gap. In our tests on 31 oxides and halides of Zn, Cd, Ga, In, Ge, Sn or Sb, HSE06's gap was nearly always narrower than the measured one, by 0.55 eV on average.", "The remaining notes are on the crystal's structure and ground state.", "The gap of a halide in r²SCAN+rVV10 is typically 25 to 35% too narrow, by our tests."], "caution": "The crystal's structure or ground state is in some doubt; see the notes after the results.", "structure": {"cell": {"a": 5.74, "c": 6.372}, "sites": [["In", "2d", "1/3", "2/3", 0.4295], ["Zr", "1a", 0, 0, 0], ["F", "6i", 0.1642, 0.8358, 0.1847]], "relaxed_in": "r²SCAN+rVV10", "starting_structure": "a calculated one from the Alexandria database"}, "values": {"refractive_index_at_long_wavelengths": 1.98, "electronic_permittivity": 3.9, "refractive_index_at_589_nm": 2.25, "refractive_index_at_589_nm_by_polarisation": {"across c": 2.48, "along c": 1.71}, "birefringence_at_long_wavelengths": 0.441, "birefringence_at_589_nm": 0.777, "abbe_number": null, "onset_of_direct_absorption_at_1_per_μm_eV": 2.56, "onset_above_band_gap_eV": 1.09, "onset_of_direct_absorption_at_10_per_μm_eV": 2.69, "direct_absorption_at_589_nm_per_μm": 0, "efficiency_of_an_ideal_solar_cell_0.5_μm_thick_by_direct_absorption_percent": 5.7}, "ground_state": {"method": "r²SCAN+rVV10", "program": "dft", "energy_above_hull_meV_per_atom": 69, "magnetic_order": "none"}, "notes_on_the_results": {"notes": ["Every transition is moved up by 0.36 eV, which makes the least direct gap 2.56 eV, as in HSE06. The band gap in HSE06 is 1.47 eV, and without phonons nothing is absorbed between the two.", "The transition across r²SCAN+rVV10's least direct gap, at Γ, is allowed: its Kane energy 2|p|²/m is 7.89 eV, as a mean over polarisations (12 across c and 0.00 along c). That is summed over the 2 transitions within about 0.03 eV of the lowest.", "Some polarisation reaches 1 per μm at 2.56 eV, and at 3.85 eV all of them do, a spread of 1.29 eV. By axis, it is first reached at 2.56 eV across c and 3.85 eV along c.", "Up to 10 eV, the mean ε₂, smoothed by 0.1 eV, has peaks of 6.9 at 3.8 eV, 3.7 at 7.3 eV and 3.6 at 9.0 eV.", "The mean index rises by 0.5639 from 656 to 486 nm, for an Abbe number of 2.2, which doesn't count, since the crystal absorbs at or near those wavelengths.", "Sunlight (AM1.5G) offers 30.2 mA/cm² above the band gap of 1.47 eV, of which a film 500 nm thick on a mirror, with no reflection at its front, absorbs 5.5 by direct transitions. With only the radiative loss of a perfect absorber with that gap, a film's efficiency would be 5.7%. With so indirect a gap a real film also absorbs with a phonon's help, as silicon does, and could be far more efficient.", "The remaining notes are on the crystal's structure and ground state.", "The crystal's relaxation moved far from the starting structure."]}, "run_times": {"this_property": ["HSE06 single point with band energies (9 atoms, 5×5×5 k-mesh, bands at 3 k-points): 19 s on 16 vCPUs (AMD EPYC).", "r²SCAN+rVV10 single point with independent-particle optics (9 atoms, 5×5×5 k-mesh, 81 bands, k·p interpolation between the k-points): 29 s on 4 vCPUs (AMD EPYC).", "r²SCAN+rVV10 single point with independent-particle optics (9 atoms, 5×5×5 k-mesh, 1 k-point for the optics, 21 empty bands): 16 s on 4 vCPUs (AMD EPYC).", "Together these used 8.1 vCPU-minutes."]}}